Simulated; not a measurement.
{"formula": "TiRu6Si5", "space_group": "Cmmm", "property": "plasma frequency and Fermi velocity", "method": {"name": "r²SCAN", "program": "The DFT code and BoltzTraP2 26.3.1", "known_error": "In our tests on 28 metals, its plasma frequencies missed the measured ones by 13% in the median and were mostly too high, most of all in the magnets Fe and FeSn, at 1.7 and 2.6 times the measured."}, "notes": ["BoltzTraP2 interpolated the bands from 4232 irreducible k-points. The sums over the Fermi surface are at 300 K, without spin–orbit coupling. The plasma frequency is Drude's, unscreened. All electrons are taken to have one mean free path λ, which isn't calculated. Correlations that make electrons heavier are left out."], "values": {"plasma_frequency_eV": 2.58, "rms_fermi_velocity_1e5_m_per_s": 5.85, "resistivity_times_mean_free_path_1e-16_ohm_m2": 45.2, "lowest_plasma_frequency_eV": 2.02, "highest_plasma_frequency_eV": 2.97, "resistivity_times_mean_free_path_along_best_axis_1e-16_ohm_m2": 36.6, "resistivity_times_mean_free_path_along_worst_axis_1e-16_ohm_m2": 62.3}, "structure": {"cell": {"a": 4.144, "b": 12.467, "c": 5.866}, "sites": [["Ti", "2a", 0, 0, 0], ["Ru", "4l", 0, 0.5, 0.2585], ["Ru", "8n", 0, 0.1696, 0.2535], ["Si", "2d", 0, 0, 0.5], ["Si", "4i", 0, 0.3359, 0], ["Si", "4j", 0, 0.3331, 0.5]], "relaxed_in": "r²SCAN", "starting_structure": "a calculated one from the Alexandria database"}, "ground_state": {"method": "r²SCAN", "program": "dft", "energy_above_hull_meV_per_atom": 19, "magnetic_order": "none"}, "notes_on_the_results": {"notes": ["The plasma frequency is 2.97 eV along a, 2.66 along b and 2.02 along c, with a root mean square of 2.58. On their own k-mesh, these sums have 0.094 states per eV and atom at the Fermi level.", "The resistivity times λ is 36.6 × 10⁻¹⁶ Ω m² along a, 43.4 along b and 62.3 along c, with a harmonic mean of 45.2."]}, "run_times": {"this_property": ["r²SCAN single point with band energies, 13 runs (12 atoms, 320 k-points): from 8 s (bands at 99 k-points) to 20 s (bands at 1,058 k-points) on 16 vCPUs (AMD EPYC), summing to 3.5 min.", "BoltzTraP2, band interpolation and Boltzmann transport, 4 runs (12 atoms, 4 bands): from 3 s (99 irreducible k-points) to 14 s (1,576 irreducible k-points) on 4 vCPUs (Intel Xeon), summing to 28 s.", "BoltzTraP2, band interpolation and Boltzmann transport (12 atoms, 4 bands, 4,232 irreducible k-points): 60 s on 32 vCPUs (AMD EPYC).", "Together these used 90 vCPU-minutes."]}}